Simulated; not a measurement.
{"material": "amorphous Ta₂Ti₂O₉ on monolayer MoS₂", "family": "amorphous insulators on monolayer channels", "design": {"channel": "MoS2", "host": "Ta", "guest": "Ti", "share": 0.5, "nitrogen": 0}, "what": "one cell of amorphous Ta₂Ti₂O₉", "formula": "Ta16Ti16O72", "method": "Quenched from the melt with the learned potential PET-MAD, which also gave the vibrations, and relaxed with its cell in r²SCAN (our DFT code). The gap with vibrations is from one snapshot, so its difference from the gap at rest is noisy. A gap is at Γ. It passes over one filled level for every 20 anions, and up to as many empty ones that are spread over fewer than ten atoms. The optical permittivity is from r²SCAN in VASP.", "check_against_measurements": {"summary": "This method failed its check, against 20 barriers for holes by photoemission on MoS₂ and WS₂ of one or more layers. A change of insulator was 1.31 eV off (root mean square), where 0.5 was allowed and predicting no change gives 1.28. The values were 1.0 eV off, and the worst, one each of TiO₂ and ZnO, 2.5 eV. Three changes of channel on silica were 0.95 eV off, against 0.57. Six conduction edges by internal photoemission were from 0.4 eV too low to 1.4 eV too high. These figures are from before hydrogen was tethered to the anions in the melt. The channel's gap, which the barrier for electrons subtracts, is unchecked, as are the density, the permittivity and the bonds.", "properties": {}}, "caveats": ["By our own rule, a cell is partly crystallised if its cations' strongest Bragg peak is over half a perfect crystal's. Glassy ones have 0.15 to 0.4 of it, and some lie between.", "The hybrid's gaps of these glasses can miss those of real films by about 2 eV either way. Silica's is 9.9 eV against a measured 8.9 (Afanas'ev and Stesmans, 2000)."], "quench_ps": 13.8, "partly_crystallised": false, "density_g_cm3": 5.153, "optical_permittivity_zz": 3.917, "gap_ev": {"r2scan": 3.583, "hse06": 4.743, "dielectric_dependent_pbe0": 5.559, "dielectric_dependent_pbe0_with_vibrations": 5.487}, "cations": {"Ta": {"anions_around": 5.562, "median_bond_angstrom": 1.929}, "Ti": {"anions_around": 5.188, "median_bond_angstrom": 1.877}}, "largest_force_left_ev_angstrom": 0.045, "structure_from_learned_potential": {"lattice_angstrom": [[11.61, 0.0, 0.0], [0.0, 11.61, 0.0], [0.0, 0.0, 11.61]], "sites_fractional": [["Ta", 0.1832, 0.6833, 0.9975], ["O", 0.9988, 0.459, 0.7488], ["O", 0.965, 0.3148, 0.311], ["Ta", 0.3607, 0.4892, 0.8347], ["O", 0.0768, 0.2411, 0.9629], ["O", 0.815, 0.1594, 0.3781], ["O", 0.6796, 0.8421, 0.7507], ["O", 0.0249, 0.1128, 0.2664], ["O", 0.5921, 0.6834, 0.6116], ["O", 0.8532, 0.4662, 0.4467], ["O", 0.5207, 0.8595, 0.3824], ["O", 0.8378, 0.2854, 0.6681], ["O", 0.7907, 0.894, 0.9827], ["O", 0.19, 0.9362, 0.1759], ["Ti", 0.5386, 0.3452, 0.6281], ["Ta", 0.8127, 0.8945, 0.8251], ["O", 0.8729, 0.5741, 0.6288], ["O", 0.9116, 0.7855, 0.5423], ["Ta", 0.3343, 0.914, 0.837], ["Ti", 0.5971, 0.2348, 0.2587], ["O", 0.6964, 0.3588, 0.2729], ["Ta", 0.6612, 0.4461, 0.8777], ["Ti", 0.869, 0.1623, 0.2295], ["O", 0.043, 0.347, 0.5234], ["O", 0.0997, 0.9248, 0.6065], ["O", 0.7109, 0.1317, 0.179], ["O", 0.8192, 0.4452, 0.9404], ["Ti", 0.9882, 0.6321, 0.7533], ["O", 0.0698, 0.6445, 0.8954], ["O", 0.8686, 0.0032, 0.1749], ["O", 0.5384, 0.6471, 0.3332], ["O", 0.0491, 0.0207, 0.0358], ["Ti", 0.075, 0.237, 0.407], ["Ta", 0.4835, 0.0943, 0.6144], ["O", 0.058, 0.1176, 0.4955], ["O", 0.6665, 0.2806, 0.8946], ["O", 0.0043, 0.6621, 0.3889], ["O", 0.4732, 0.8328, 0.8565], ["Ti", 0.2144, 0.0253, 0.0457], ["Ta", 0.5699, 0.7202, 0.7726], ["O", 0.956, 0.9817, 0.7933], ["Ta", 0.7398, 0.037, 0.4655], ["Ti", 0.9305, 0.3427, 0.9898], ["Ti", 0.4717, 0.0049, 0.3543], ["O", 0.2217, 0.2443, 0.3545], ["O", 0.6092, 0.205, 0.6795], ["Ta", 0.3335, 0.2446, 0.2373], ["O", 0.0598, 0.8946, 0.3662], ["O", 0.3986, 0.0268, 0.4913], ["Ti", 0.002, 0.6631, 0.2295], ["Ti", 0.4869, 0.0609, 0.0848], ["Ta", 0.8455, 0.419, 0.2934], ["Ti", 0.1862, 0.339, 0.0338], ["O", 0.3835, 0.5992, 0.5363], ["O", 0.5734, 0.4424, 0.5035], ["O", 0.6125, 0.026, 0.001], ["O", 0.6562, 0.6247, 0.8627], ["O", 0.8882, 0.5503, 0.2113], ["O", 0.2832, 0.8103, 0.7275], ["O", 0.3726, 0.996, 0.9973], ["O", 0.6952, 0.8083, 0.1794], ["O", 0.0676, 0.1578, 0.7254], ["O", 0.556, 0.9714, 0.1957], ["O", 0.1374, 0.6495, 0.1515], ["O", 0.8698, 0.2935, 0.1267], ["O", 0.0887, 0.6848, 0.649], ["O", 0.0561, 0.4295, 0.0441], ["Ti", 0.0078, 0.0483, 0.6268], ["O", 0.2307, 0.8327, 0.9621], ["O", 0.5936, 0.1149, 0.3762], ["O", 0.4975, 0.2158, 0.1278], ["O", 0.4023, 0.0343, 0.7416], ["O", 0.3084, 0.5968, 0.9653], ["O", 0.2257, 0.7423, 0.502], ["O", 0.2695, 0.3756, 0.9102], ["O", 0.437, 0.2388, 0.5618], ["O", 0.2386, 0.5416, 0.7298], ["O", 0.5059, 0.466, 0.9237], ["O", 0.7458, 0.9084, 0.3787], ["O", 0.2789, 0.3766, 0.1607], ["O", 0.9652, 0.801, 0.1777], ["O", 0.8941, 0.7532, 0.794], ["Ta", 0.0373, 0.1061, 0.8764], ["Ti", 0.2765, 0.6664, 0.645], ["O", 0.7287, 0.6759, 0.4204], ["O", 0.4631, 0.2976, 0.3197], ["O", 0.6174, 0.0078, 0.5708], ["O", 0.7463, 0.0499, 0.796], ["Ta", 0.0341, 0.9531, 0.2151], ["O", 0.3748, 0.0737, 0.2462], ["Ta", 0.9257, 0.4074, 0.6173], ["Ta", 0.079, 0.8023, 0.5044], ["Ti", 0.7479, 0.2005, 0.7871], ["Ta", 0.5326, 0.5964, 0.4867], ["O", 0.8892, 0.2041, 0.888], ["O", 0.8571, 0.0292, 0.5764], ["O", 0.2432, 0.1757, 0.0953], ["O", 0.1966, 0.0357, 0.8763], ["Ta", 0.712, 0.9613, 0.1178], ["O", 0.4256, 0.6356, 0.7574], ["O", 0.4269, 0.3943, 0.7201], ["Ti", 0.8651, 0.6519, 0.4872], ["Ti", 0.64, 0.7766, 0.3242], ["O", 0.6566, 0.4323, 0.7217]]}, "structure_after_r2scan": {"lattice_angstrom": [[11.885, 0.119, -0.04], [0.119, 11.457, 0.425], [-0.04, 0.425, 11.406]], "sites_fractional": [["Ta", 0.1795, 0.6715, 0.0033], ["O", 0.9818, 0.4419, 0.7731], ["O", 0.9985, 0.336, 0.3152], ["Ta", 0.3664, 0.4884, 0.8391], ["O", 0.0808, 0.2356, 0.9548], ["O", 0.8196, 0.1766, 0.3613], ["O", 0.6697, 0.8546, 0.7563], ["O", 0.0139, 0.1034, 0.2432], ["O", 0.598, 0.6865, 0.6252], ["O", 0.8479, 0.4493, 0.4485], ["O", 0.5244, 0.8516, 0.4197], ["O", 0.8374, 0.2782, 0.6627], ["O", 0.7897, 0.8886, 0.9772], ["O", 0.1878, 0.9285, 0.1808], ["Ti", 0.5402, 0.3599, 0.6269], ["Ta", 0.8092, 0.8958, 0.8191], ["O", 0.8635, 0.5651, 0.6309], ["O", 0.8919, 0.7842, 0.5345], ["Ta", 0.3332, 0.9146, 0.841], ["Ti", 0.6002, 0.2389, 0.2375], ["O", 0.7007, 0.3587, 0.2508], ["Ta", 0.6626, 0.4435, 0.8873], ["Ti", 0.8658, 0.1517, 0.2086], ["O", 0.0576, 0.3676, 0.5432], ["O", 0.0817, 0.9203, 0.6014], ["O", 0.7074, 0.1256, 0.1665], ["O", 0.8209, 0.4504, 0.9392], ["Ti", 0.9713, 0.6225, 0.7692], ["O", 0.0643, 0.6482, 0.9013], ["O", 0.8685, 0.9971, 0.1516], ["O", 0.5364, 0.6666, 0.3143], ["O", 0.0536, 0.0076, 0.0267], ["Ti", 0.0952, 0.2699, 0.4256], ["Ta", 0.4939, 0.1064, 0.6247], ["O", 0.0431, 0.1357, 0.4819], ["O", 0.6764, 0.2767, 0.9161], ["O", 0.9916, 0.6541, 0.3962], ["O", 0.4686, 0.8289, 0.8676], ["Ti", 0.2171, 0.0215, 0.0476], ["Ta", 0.5699, 0.7261, 0.7819], ["O", 0.9531, 0.9825, 0.7935], ["Ta", 0.7424, 0.05, 0.4549], ["Ti", 0.9408, 0.3478, 0.9737], ["Ti", 0.4834, 0.0017, 0.3774], ["O", 0.2363, 0.2448, 0.3616], ["O", 0.6064, 0.2143, 0.6938], ["Ta", 0.3374, 0.2389, 0.2368], ["O", 0.044, 0.8861, 0.3637], ["O", 0.4073, 0.0383, 0.5048], ["Ti", 0.9987, 0.6508, 0.2334], ["Ti", 0.4835, 0.044, 0.098], ["Ta", 0.851, 0.4019, 0.295], ["Ti", 0.1903, 0.3298, 0.0219], ["O", 0.398, 0.6305, 0.533], ["O", 0.5773, 0.4673, 0.502], ["O", 0.6009, 0.0127, 0.0034], ["O", 0.6527, 0.6234, 0.8787], ["O", 0.884, 0.5427, 0.214], ["O", 0.2859, 0.8243, 0.7236], ["O", 0.3702, 0.9871, 0.0094], ["O", 0.713, 0.7966, 0.1754], ["O", 0.0655, 0.1577, 0.7139], ["O", 0.5664, 0.9451, 0.2129], ["O", 0.1342, 0.6323, 0.161], ["O", 0.8857, 0.2941, 0.1264], ["O", 0.0545, 0.6767, 0.6558], ["O", 0.0626, 0.4275, 0.0263], ["Ti", 0.0014, 0.0525, 0.6176], ["O", 0.2349, 0.8204, 0.9657], ["O", 0.5979, 0.1238, 0.3657], ["O", 0.493, 0.2023, 0.1149], ["O", 0.4094, 0.0415, 0.7514], ["O", 0.2968, 0.5763, 0.9688], ["O", 0.2076, 0.7363, 0.5118], ["O", 0.277, 0.3596, 0.8967], ["O", 0.4495, 0.2533, 0.5565], ["O", 0.2459, 0.5542, 0.7262], ["O", 0.5056, 0.455, 0.9278], ["O", 0.7442, 0.9259, 0.3678], ["O", 0.2791, 0.3705, 0.1476], ["O", 0.9662, 0.791, 0.171], ["O", 0.8769, 0.7466, 0.7953], ["Ta", 0.0362, 0.1039, 0.8704], ["Ti", 0.2954, 0.6793, 0.6447], ["O", 0.7107, 0.6854, 0.425], ["O", 0.4676, 0.3021, 0.2978], ["O", 0.6233, 0.0258, 0.5668], ["O", 0.7468, 0.0579, 0.7982], ["Ta", 0.0305, 0.9459, 0.204], ["O", 0.3868, 0.0629, 0.257], ["Ta", 0.9263, 0.4046, 0.6257], ["Ta", 0.0608, 0.7934, 0.5098], ["Ti", 0.7471, 0.2089, 0.794], ["Ta", 0.544, 0.6261, 0.4827], ["O", 0.8942, 0.2046, 0.8873], ["O", 0.8547, 0.0281, 0.5728], ["O", 0.2437, 0.1681, 0.0995], ["O", 0.1999, 0.0352, 0.8741], ["Ta", 0.7148, 0.9541, 0.1123], ["O", 0.4286, 0.641, 0.7657], ["O", 0.4293, 0.4082, 0.7125], ["Ti", 0.8507, 0.6515, 0.4859], ["Ti", 0.6288, 0.7914, 0.3096], ["O", 0.6613, 0.4306, 0.7303]]}, "run_times": ["r²SCAN and HSE06 on the channel in our DFT code, 2 runs (3 to 12 atoms): 8 to 30 s each on 16 vCPUs (AMD EPYC, Intel Xeon).", "melt, quench and vibrations of the glass with PET-MAD, 6 runs (104 atoms): 1,567 to 2,513 s each on 4 vCPUs (AMD EPYC).", "r²SCAN relaxation of the glass in our DFT code, 6 runs (104 atoms): 155 to 322 s each on 16 vCPUs (AMD EPYC, Intel Xeon).", "levels of the glass in our DFT code, once with HSE06 and twice with dielectric-dependent PBE0, 6 runs (104 atoms): 269 to 443 s each on 16 vCPUs (AMD EPYC, Intel Xeon).", "melt and quench of the film with PET-MAD, 16 runs (129 atoms): 1,943 to 2,705 s each on 4 vCPUs (AMD EPYC).", "relaxation of the sheet on the film with PET-MAD and D3, 16 runs (165 atoms): 451 to 727 s each on 4 vCPUs (AMD EPYC).", "r²SCAN+rVV10 relaxation of the stack in our DFT code, 16 runs (165 atoms): 68 to 344 s each on 16 vCPUs (AMD EPYC, Intel Xeon)."]}